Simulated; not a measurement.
{"formula": "Ba5In4Sb6", "space_group": "Pmmn", "property": "orbital make-up of the electronic states", "method": {"name": "r²SCAN+rVV10, with Löwdin's projections of the states", "program": "our DFT code", "known_error": "In our tests on 61 crystals, our DFT code and VASP agreed within 0.05 eV on a centre and 1 point on a share nine times in ten, but another choice of orbitals often changes a share by 10 to 60% of itself, and typically moves a centre by 0.1 eV, or by 0.3 for an early metal's d and 0.7 for a metal's p."}, "notes": ["Our DFT code projects the states on free atoms' orbitals, made orthogonal by Löwdin's method, and our own script averages over energy, so counts and shares are approximate.", "A shell's centre is the mean energy of the middle 80% of its filled states, over all its element's atoms, and its marks are the means around their 10% and 90% points. Its count includes its share of the bonds, so a formally empty shell has one too.", "Energies are from the valence-band top, and states are counted down to −17 eV. A shell may have gaps between its marks, so its centre is a mean and needn't be a level. Weight in a distant band can pull a mark far out, and the centre too.", "The shares of the highest filled and the lowest empty state are means over any states that are degenerate with them. Those within 0.3 eV can differ, since a flatter band nearby can outweigh that state.", "The rest of the states lies in shells that aren't named, such as most elements' outer s, or in no orbital, as between the atoms. Most metals' empty p shells aren't projected on, so their neighbours' counts and shares take in part of that weight.", "The empty d shell of Ba is projected on for the shares, and not for the counts.", "The d shell of Ba is wide enough to take in part of the neighbours' states, so its weight in the filled states can be too high.", "These states are calculated without spin–orbit coupling, which would split Ba 5p, In 5p and Sb 5p.", "The remaining notes are on the crystal's structure and ground state.", "Without spin–orbit coupling, a narrow gap in r²SCAN+rVV10 of a compound of Sb, Te, Hg or Tl can be too wide as well as too narrow."], "values": {"filled_shells": {"Ba 5p": {"electrons_per_atom": 6.0, "centre_eV": -13.82, "lower_mark_eV": -14.0, "upper_mark_eV": -13.5}, "In 5s": {"electrons_per_atom": 1.2, "centre_eV": -5.87, "lower_mark_eV": -9.4, "upper_mark_eV": -3.0}, "In 5p": {"electrons_per_atom": 2.1, "centre_eV": null, "lower_mark_eV": null, "upper_mark_eV": -1.2}, "Sb 5s": {"electrons_per_atom": 1.7, "centre_eV": -8.87, "lower_mark_eV": -9.7, "upper_mark_eV": -6.0}, "Sb 5p": {"electrons_per_atom": 4.3, "centre_eV": -1.85, "lower_mark_eV": -4.3, "upper_mark_eV": -0.9}}, "shares_within_0.3_eV_of_the_valence_band_top_percent": {"Sb 5p": 60, "Ba 5d": 15, "In 5p": 11, "In 5s": 9, "the rest": 5}, "shares_within_0.3_eV_of_the_conduction_band_bottom_percent": {"Ba 5d": 53, "In 5p": 21, "Sb 5p": 12, "In 5s": 4, "Sb 5s": 3, "the rest": 7}, "shares_of_the_highest_filled_state_percent": {"Sb 5p": 60, "Ba 5d": 14, "In 5s": 13, "In 5p": 8, "Sb 5s": 1, "the rest": 5}, "shares_of_the_lowest_empty_state_percent": {"Ba 5d": 60, "In 5p": 21, "Sb 5p": 7, "In 5s": 3, "Sb 5s": 2, "the rest": 6}}, "structure": {"origin_choice": 2, "cell": {"a": 14.35, "b": 18.44, "c": 8.311}, "sites": [["Ba", "2a", 0.25, 0.25, 0.0721], ["Ba", "2b", 0.25, 0.75, 0.7067], ["Ba", "4e", 0.25, 0.0022, 0.7392], ["Ba", "4f", 0.6004, 0.25, 0.736], ["Ba", "8g", 0.0867, 0.5007, 0.2401], ["In", "8g", 0.0654, 0.6691, 0.8982], ["In", "8g", 0.0954, 0.1722, 0.5667], ["Sb", "4e", 0.25, 0.1167, 0.398], ["Sb", "4e", 0.25, 0.6256, 0.0561], ["Sb", "8g", 0.0782, 0.6172, 0.5766], ["Sb", "8g", 0.0855, 0.1206, 0.9057]], "relaxed_in": "r²SCAN+rVV10", "starting_structure": "a measured one from the Crystallography Open Database"}, "ground_state": {"method": "r²SCAN+rVV10", "program": "our DFT code", "energy_above_hull_meV_per_atom": 0, "magnetic_order": "none"}, "notes_on_the_results": {"notes": ["Part of In 5p lies far down, among the s bands, which pull its lower mark down to −9.5 eV, and can pull its centre too, which comes out at −3.48 eV, so neither is given as a value.", "The highest energy at which Ba 5p holds most of the states is −13.63 eV, and the next band begins 3.60 eV above that."]}, "run_times": {"this_property": ["Our DFT code, r²SCAN+rVV10 single point with density of states, 2 runs (60 atoms, 36 k-points, 84-point k-mesh for the density of states): 20 min each on 16 vCPUs (Intel Xeon).", "Of these, the runs added for the analysis of the shells (methods run: r²SCAN+rVV10) used 5.5 vCPU-hours.", "Of these, the runs added for the analysis of the band edges (methods run: r²SCAN+rVV10) used 5.3 vCPU-hours.", "A calculation may also rest on runs that weren't added for it."]}}